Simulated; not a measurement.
{"formula": "Mn3N", "space_group": "Amm2", "property": "magnetic ground state among collinear orders", "method": {"name": "r²SCAN", "program": "dft", "known_error": "On metals of V to Ni other than oxides and halides in our tests, it told rightly whether a magnet has a net moment or is an antiferromagnet in 82 of 96, made strong magnets' net moments 14% too large on average, and gave moments to 13 of 22 that have no magnetic order. Its competing phases and elements may have used one too. Put on one zero, their energies agreed within 0.13 meV per atom in nine of ten, but about one magnetic run in fifty ended in another state."}, "notes": ["The moments are spins alone, and a site's is that within a sphere whose radius is about 0.4 of its atom's shortest bond.", "A label such as Mn1 counts that element's sites, in the structure's order.", "r²SCAN can give a metal moments that are too large, or that the real one lacks, and can choose the wrong order.", "r²SCAN's large moments on Mn made several metals' volumes over 5% too large in our tests."], "caution": "Some of these results are doubtful; see the notes after them.", "values": {"magnetic_order": "antiferromagnetic", "kind_of_order_is_decided_in_this_method": true, "net_moment_μB_per_formula_unit": 0.0, "site_moments_μB": {"Mn1": [3.86, -3.86], "Mn2": [3.18, -3.18]}, "list_of_orders": [{"order": "the ground state's order (spins opposed in all of the Mn2–Mn2 pairs at 2.50 Å, 2/3 of the Mn1–Mn2 pairs at 2.73 Å and 1/3 of the Mn2–Mn2 pairs at 3.79 Å)", "energy_meV_per_magnetic_atom": -247}, {"order": "spins opposed in none of the Mn2–Mn2 pairs at 2.50 Å, 2/3 of the Mn1–Mn2 pairs at 2.73 Å and 2/3 of the Mn2–Mn2 pairs at 3.79 Å", "energy_meV_per_magnetic_atom": -186}, {"order": "spins opposed in all of the Mn2–Mn2 pairs at 2.50 Å, 1/3 of the Mn1–Mn2 pairs at 2.73 Å and 1/3 of the Mn2–Mn2 pairs at 3.79 Å", "energy_meV_per_magnetic_atom": -98}, {"order": "parallel spins", "energy_meV_per_magnetic_atom": 0}]}, "structure": {"cell": {"a": 6.872, "b": 2.938, "c": 4.759}, "sites": [["Mn", "2a", 0, 0, 0], ["Mn", "4c", 0.3178, 0, 0.3898], ["N", "2b", 0.5, 0, 0.7201]], "relaxed_in": "r²SCAN", "starting_structure": "a calculated one from the Open Quantum Materials Database"}, "ground_state": {"method": "r²SCAN", "program": "dft", "energy_above_hull_meV_per_atom": 57}, "notes_on_the_results": {"notes": ["By their coarse meshes of k-points, the list's energies can be several meV off.", "The crystal's relaxation began in space group P-6m2 with 4 atoms in the primitive cell, and didn't keep that symmetry.", "Spins are opposed in all of the Mn2–Mn2 pairs at 2.50 Å and in all of the Mn1–Mn2 pairs at 2.68 Å.", "This is the lowest state found from 26 collinear starts. The list's distances and energies, per Mn, are from rougher runs with fewer k-points, on one structure from earlier in the search, far from the final one. With the two compared states relaxed and with the full k-points, this state lies 277 meV per Mn below the state that parallel spins led to. Some spins of a parallel start turned over by themselves, so there is no relaxed parallel state to compare with. The list leaves out further states, from +18.7 up."]}}